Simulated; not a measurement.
{"material": "amorphous SiO₂/largely crystalline HfO₂ with an oxide layer of 50% Ga and 50% Y", "family": "dipole layers between amorphous silica and largely crystalline hafnia", "design": {"dopant": "Ga", "codopant": "Y", "share": 50}, "added_cations_1e14_per_cm2": {"Ga": 3.63, "Y": 3.63}, "method": "Learned potentials made this structure. NEP89 quenched the two films, and PET-MAD relaxed them, and then, with every mass set to 25 u, melted the middle of the stack at 5000 K, held it at 3200 K for 4.5 ps, cooled it to 1400 K in 9 ps and then to 100 K, and relaxed it. r²SCAN at 500 eV (PAW, Γ point, dipole correction) then relaxed it for up to 12 steps, towards 0.12 eV/Å. Atoms tagged 0 stayed where the potentials put them, and those tagged 2 moved as one body. The undoped stacks' and crystalline oxides' values were calculated beforehand in the DFT code, with the same PAW files. A threshold shift is the vacuum step of a blank, which is the same stack with a layer of HfO₂, less this stack's.", "check_against_measurements": "This method missed its check: for six elements, differences between mean shifts were 0.32 V off, where 0.25 was allowed and predicting no change gives 0.44. That supports a large change's direction, and not its size. The other quantities are unchecked. No measured shift was compared for Ga. Measured with Y alone, in other stacks: −0.14 V for 0.1 nm of its oxide, and −0.22 V for 0.7 nm (Zheng et al., IEEE Transactions on Electron Devices, 2022).", "limits": "There is no silicon channel, gate metal or fixed charge, and the layer was put at the interface by hand. The potentials have no explicit long-range electrostatics. PET-MAD's energies favour large dipoles more than r²SCAN's do, so it probably exaggerates differences between layers. The slab's free faces can set its gap. The melt's height is fixed by an assumed volume for each oxide, which the added thickness mostly repeats.", "note": "This is one small glass. Its step scatters from glass to glass by 0.6 to 1.2 V, depending on the layer, so only the mean of many is a prediction. A state's shares are as the DFT code divides it among the atoms, and another division would give other shares.", "zero_of_the_shifts": "The blank only adds HfO₂ to HfO₂, which should shift nothing, yet its vacuum step lies 0.26 ± 0.05 V from that of the stack with no layer, for an unknown cause. So the zero of these shifts is unsure by about that much, and those from the blank were mostly more negative than the measured ones. This layer's mean shift is negative from the blank and positive from the stack with no layer, so the calculation doesn't show which way it moves a threshold.", "threshold_shift_of_all_cells_V": {"mean": -0.249, "standard_error": 0.071, "cells": 126, "mean_from_the_stack_with_no_layer": 0.009}, "r2SCAN": {"vacuum_step_hafnia_less_silica_eV": -0.525, "slab_gap_eV": 3.755, "highest_filled_state_shares": {"O": 0.93, "Si": 0.0, "Hf": 0.04, "Y": 0.03, "Ga": 0.0}, "lowest_empty_state_shares": {"O": 0.61, "Si": 0.07, "Hf": 0.04, "Y": 0.06, "Ga": 0.22}, "threshold_shift_V": -1.165, "largest_force_left_eV_per_angstrom": 0.116, "dopants": {"Ga": {"effective_coordination_number": 4.1, "oxygen_bond_angstrom": 1.851, "share_of_its_oxygens_on_Si": 0.31, "share_of_its_oxygens_on_Hf": 0.54}, "Y": {"effective_coordination_number": 5.35, "oxygen_bond_angstrom": 2.262, "share_of_its_oxygens_on_Si": 0.33, "share_of_its_oxygens_on_Hf": 0.62}}, "Si_O_Si_bridges": 43, "oxygens_on_one_Si": 10, "O_O_bonds": 0}, "structure_from_the_learned_potentials": {"cell_angstrom": [10.5, 10.5, 29.0], "elements": "O O O O O O O O O Si O O Si Si O Si Si Si O O O O O O O Si O O O O O Si O O O O O O O O O O Si Si Si O Si O O O Si O O O Si Si O O Si Si Si O Si O Si Si O O Si O Si Si O Hf O O O O O O O Hf Hf O O O Hf Hf O Hf O O O Hf Hf O Hf O O O Hf O O O O O O Hf O O O O Hf O O Hf O Hf Hf O O O O Hf O Hf O O O O O Hf O Hf Hf O Hf Hf O Hf O Hf O O Y O Ga Y O O O Ga O Y O O O O O O Ga O Ga Y", "tags": "10010001001010111010110111011000110111100011001000000010111011111011000022212112122111212112221111111212121121222111112212211211122222122122212211111111111111111111", "positions_angstrom": [[2.113, 2.297, 10.498], [7.977, 2.748, 7.08], [0.426, 9.484, 7.662], [0.444, 9.935, 12.46], [2.584, 2.646, 5.952], [4.185, 0.449, 6.413], [9.515, 9.741, 5.475], [1.349, 5.663, 9.967], [2.039, 4.202, 7.978], [7.746, 1.691, 8.275], [9.986, 0.776, 14.34], [6.371, 1.012, 7.818], [2.52, 0.945, 9.67], [0.568, 9.525, 6.036], [5.147, 4.187, 13.196], [5.316, 5.077, 9.884], [3.726, 5.115, 13.383], [9.56, 9.828, 8.45], [6.452, 10.349, 10.493], [1.297, 8.131, 5.538], [9.008, 6.158, 10.173], [4.047, 0.505, 9.932], [8.597, 4.931, 5.838], [0.544, 7.756, 11.139], [7.615, 2.085, 9.856], [2.394, 2.708, 12.058], [0.085, 3.268, 6.45], [0.419, 8.54, 15.225], [5.839, 6.238, 10.893], [8.351, 9.051, 7.694], [9.152, 0.88, 8.28], [5.559, 10.349, 7.071], [3.448, 5.22, 14.947], [2.597, 4.268, 12.516], [2.138, 6.81, 7.714], [2.154, 0.13, 14.48], [9.679, 9.526, 10.027], [6.431, 2.105, 12.14], [3.831, 2.028, 12.382], [9.245, 4.48, 8.422], [2.243, 1.184, 8.104], [7.773, 6.522, 7.789], [0.05, 6.217, 10.825], [5.224, 7.356, 11.933], [9.147, 3.828, 6.914], [1.614, 5.299, 5.655], [5.1, 2.969, 12.068], [8.038, 7.598, 5.453], [1.598, 0.23, 5.702], [6.657, 4.666, 9.049], [1.607, 3.85, 6.46], [4.051, 5.562, 8.972], [10.165, 6.702, 6.818], [6.602, 9.758, 5.932], [7.264, 1.111, 11.127], [1.216, 6.734, 6.379], [8.559, 3.989, 14.091], [6.272, 7.834, 13.083], [5.081, 9.75, 9.895], [2.69, 1.112, 6.535], [9.98, 7.346, 15.731], [1.697, 10.146, 10.209], [0.521, 9.342, 10.923], [4.674, 8.535, 10.918], [0.939, 0.592, 13.592], [8.066, 5.465, 8.97], [4.859, 3.73, 10.658], [8.362, 0.467, 12.07], [8.619, 6.443, 6.416], [5.19, 9.317, 8.303], [2.451, 5.576, 8.726], [8.099, 9.102, 6.082], [5.417, 3.931, 21.73], [3.948, 7.432, 23.117], [2.652, 2.184, 23.492], [7.764, 1.933, 15.565], [5.094, 9.181, 23.543], [6.713, 5.484, 19.914], [6.732, 8.031, 17.271], [7.947, 3.933, 21.54], [7.647, 3.941, 18.096], [6.534, 5.681, 22.021], [1.283, 2.184, 22.018], [9.165, 9.274, 19.527], [1.728, 8.027, 17.664], [4.874, 2.053, 15.169], [1.284, 9.183, 22.015], [8.919, 4.152, 19.581], [10.345, 2.181, 23.544], [2.865, 0.468, 19.423], [3.926, 9.277, 19.691], [2.653, 9.186, 23.49], [2.651, 5.687, 23.491], [3.947, 0.431, 23.12], [0.107, 9.175, 18.199], [2.237, 2.799, 17.272], [5.875, 3.791, 19.087], [6.656, 0.361, 17.805], [4.176, 4.929, 19.038], [2.347, 5.335, 17.352], [4.258, 5.743, 16.822], [2.698, 7.433, 21.533], [1.422, 0.265, 17.882], [5.092, 5.68, 23.543], [6.614, 9.255, 19.849], [7.902, 5.684, 23.497], [1.722, 5.777, 19.937], [7.985, 0.489, 19.427], [0.167, 3.934, 21.731], [3.931, 10.45, 17.314], [0.168, 7.434, 21.73], [10.346, 9.183, 23.543], [9.198, 7.433, 23.123], [0.017, 2.948, 16.081], [9.375, 2.002, 19.414], [2.41, 4.023, 19.212], [9.463, 5.957, 19.619], [6.356, 7.703, 15.247], [3.946, 3.93, 23.121], [7.948, 0.433, 21.538], [1.393, 9.153, 19.891], [7.904, 2.185, 23.498], [7.949, 7.432, 21.539], [4.018, 1.973, 16.862], [4.323, 7.334, 18.144], [6.535, 2.183, 22.023], [6.713, 2.141, 19.963], [4.106, 2.097, 19.038], [9.376, 0.324, 17.412], [2.697, 0.433, 21.534], [5.419, 0.433, 21.731], [9.2, 0.431, 23.121], [0.169, 0.433, 21.727], [1.283, 5.684, 22.017], [2.704, 7.509, 19.38], [5.094, 2.182, 23.547], [6.535, 9.182, 22.02], [5.382, 9.184, 18.232], [5.421, 7.432, 21.73], [9.197, 3.932, 23.124], [7.903, 9.185, 23.496], [0.269, 1.945, 17.934], [2.695, 3.933, 21.536], [10.345, 5.683, 23.545], [8.82, 9.467, 13.446], [0.274, 3.991, 18.426], [0.871, 4.525, 16.662], [2.593, 9.087, 15.892], [5.137, 3.764, 17.092], [6.095, 5.78, 15.674], [1.538, 2.122, 19.826], [9.324, 2.465, 14.798], [0.069, 5.785, 15.49], [7.956, 7.335, 19.204], [4.435, 7.928, 15.598], [1.189, 2.047, 12.908], [7.482, 9.537, 15.106], [10.411, 5.541, 12.287], [3.975, 6.558, 12.664], [9.491, 7.658, 17.236], [9.512, 5.492, 13.827], [8.774, 7.152, 14.53], [7.783, 0.315, 16.361], [6.378, 3.592, 15.174]]}, "structure_after_r2SCAN": {"cell_angstrom": [10.5, 10.5, 29.0], "elements": "O O O O O O O O O Si O O Si Si O Si Si Si O O O O O O O Si O O O O O Si O O O O O O O O O O Si Si Si O Si O O O Si O O O Si Si O O Si Si Si O Si O Si Si O O Si O Si Si O Hf O O O O O O O Hf Hf O O O Hf Hf O Hf O O O Hf Hf O Hf O O O Hf O O O O O O Hf O O O O Hf O O Hf O Hf Hf O O O O Hf O Hf O O O O O Hf O Hf Hf O Hf Hf O Hf O Hf O O Y O Ga Y O O O Ga O Y O O O O O O Ga O Ga Y", "tags": "10010001001010111010110111011000110111100011001000000010111011111011000022212112122111212112221111111212121121222111112212211211122222122122212211111111111111111111", "positions_angstrom": [[1.853, 2.106, 10.441], [7.977, 2.748, 7.08], [0.426, 9.484, 7.662], [0.542, 9.988, 12.402], [2.584, 2.646, 5.952], [4.185, 0.449, 6.413], [9.515, 9.741, 5.475], [1.327, 5.715, 9.932], [2.039, 4.202, 7.978], [7.746, 1.691, 8.275], [9.766, 0.637, 14.215], [6.371, 1.012, 7.818], [2.476, 0.83, 9.646], [0.568, 9.525, 6.036], [4.824, 4.138, 13.123], [5.294, 5.012, 9.859], [3.428, 5.098, 13.119], [9.56, 9.828, 8.45], [6.42, 10.284, 10.509], [1.297, 8.131, 5.538], [8.974, 6.208, 10.14], [4.037, 0.533, 9.918], [8.597, 4.931, 5.838], [0.436, 7.72, 11.251], [7.56, 2.066, 9.852], [2.157, 2.663, 11.935], [0.085, 3.268, 6.45], [-0.047, 8.391, 14.758], [5.794, 6.182, 10.852], [8.351, 9.051, 7.694], [9.152, 0.88, 8.28], [5.559, 10.349, 7.071], [2.888, 5.306, 14.598], [2.379, 4.247, 12.181], [2.138, 6.81, 7.714], [1.915, 0.388, 14.636], [9.711, 9.521, 10.026], [6.205, 2.016, 12.085], [3.588, 1.985, 12.283], [9.245, 4.48, 8.422], [2.243, 1.184, 8.104], [7.773, 6.522, 7.789], [0.014, 6.185, 10.804], [5.034, 7.306, 11.759], [9.147, 3.828, 6.914], [1.614, 5.299, 5.655], [4.892, 2.903, 12.018], [8.038, 7.598, 5.453], [1.598, 0.23, 5.702], [6.657, 4.666, 9.049], [1.607, 3.85, 6.46], [4.051, 5.562, 8.972], [10.165, 6.702, 6.818], [6.602, 9.758, 5.932], [7.166, 1.106, 11.126], [1.216, 6.734, 6.379], [8.113, 3.833, 13.688], [6.028, 7.81, 12.897], [5.039, 9.75, 9.875], [2.69, 1.112, 6.535], [9.57, 7.162, 15.35], [1.776, 9.928, 10.107], [0.555, 9.29, 10.918], [4.518, 8.494, 10.76], [0.751, 0.667, 13.572], [8.066, 5.465, 8.97], [4.786, 3.659, 10.578], [8.314, 0.55, 12.064], [8.619, 6.443, 6.416], [5.19, 9.317, 8.303], [2.451, 5.576, 8.726], [8.099, 9.102, 6.082], [4.795, 3.721, 21.316], [3.325, 7.222, 22.703], [2.029, 1.975, 23.078], [7.304, 1.676, 15.057], [4.472, 8.971, 23.129], [6.167, 5.14, 19.436], [6.272, 7.88, 16.99], [7.324, 3.723, 21.126], [6.855, 3.608, 17.485], [5.911, 5.471, 21.607], [0.66, 1.974, 21.603], [8.586, 9.092, 19.129], [1.203, 7.911, 17.235], [4.58, 1.855, 14.955], [0.662, 8.973, 21.601], [8.105, 3.935, 19.109], [9.723, 1.971, 23.13], [2.285, 0.263, 19.011], [3.338, 9.061, 19.29], [2.03, 8.976, 23.076], [2.028, 5.477, 23.077], [3.325, 0.221, 22.706], [-0.45, 9.037, 17.818], [1.574, 2.736, 16.819], [5.11, 3.505, 18.651], [6.095, 0.161, 17.392], [3.539, 4.772, 18.813], [1.773, 5.247, 17.064], [3.685, 5.551, 16.473], [2.075, 7.223, 21.119], [0.846, 0.13, 17.5], [4.47, 5.471, 23.128], [6.018, 9.079, 19.461], [7.279, 5.474, 23.082], [1.053, 5.618, 19.548], [7.396, 0.295, 19.025], [-0.455, 3.724, 21.317], [3.344, 10.242, 16.966], [-0.454, 7.224, 21.316], [9.723, 8.973, 23.129], [8.576, 7.223, 22.709], [-0.683, 2.848, 15.754], [8.722, 1.866, 19.021], [1.752, 3.871, 18.857], [8.796, 5.684, 19.156], [5.989, 7.572, 14.983], [3.324, 3.72, 22.707], [7.325, 0.223, 21.124], [0.806, 8.929, 19.48], [7.281, 1.975, 23.083], [7.326, 7.222, 21.124], [3.267, 1.694, 16.298], [3.772, 7.157, 17.725], [5.912, 1.973, 21.608], [6.098, 1.956, 19.544], [3.492, 1.884, 18.509], [8.812, 0.169, 17.08], [2.074, 0.223, 21.12], [4.797, 0.223, 21.316], [8.577, 0.222, 22.707], [-0.454, 0.223, 21.312], [0.66, 5.474, 21.603], [2.127, 7.28, 18.956], [4.471, 1.972, 23.133], [5.913, 8.972, 21.606], [4.812, 8.998, 17.834], [4.799, 7.222, 21.315], [8.575, 3.722, 22.71], [7.28, 8.975, 23.081], [-0.347, 1.802, 17.556], [2.072, 3.723, 21.122], [9.722, 5.473, 23.131], [8.698, 9.296, 13.262], [-0.361, 3.822, 18.068], [0.349, 4.319, 16.341], [2.158, 8.886, 15.545], [4.309, 3.624, 16.705], [5.558, 5.672, 15.436], [0.947, 1.931, 19.411], [8.839, 2.263, 14.329], [-0.316, 5.627, 15.157], [7.402, 7.171, 18.839], [4.119, 8.072, 15.218], [0.966, 2.127, 12.893], [7.267, 9.29, 14.817], [10.309, 5.36, 12.165], [3.734, 6.511, 12.372], [9.029, 7.511, 16.818], [9.146, 5.28, 13.521], [8.386, 6.938, 14.16], [7.261, 0.156, 15.987], [6.05, 3.451, 15.251]]}, "run_times": ["melt and quench of 2 cells with the learned potential PET-MAD, 64 runs (164 atoms): 1,965 to 5,488 s each on 4 vCPUs (AMD EPYC, Intel Xeon).", "r²SCAN relaxation, 127 runs (164 atoms): 103 to 983 s each on 16 vCPUs (AMD EPYC, Intel Xeon).", "HSE06 single point, 4 runs (164 atoms): 441 to 606 s each on 16 vCPUs (AMD EPYC)."]}